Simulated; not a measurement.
{"formula": "CaIr2Zn4", "space_group": "I4/mmm", "property": "optical response and colour of a metal", "method": {"name": "r²SCAN", "program": "dft", "known_error": "In our tests on 21 metals, its reflectance near 633 nm missed the measured one by 4 percentage points in the median, but by 19 to 28 in copper, TiN and AuAl₂, and in an earlier test by 38 in VN."}, "notes": ["The spectrum is that of independent particles, without local fields or spin–orbit coupling. The free electrons' damping isn't calculated, but taken as 0.1 eV. The transitions between bands are smeared by 0.1 eV, and their lifetimes, which would smooth peaks and dips, are left out.", "A reflectance is a flat surface's at normal incidence, and the colour is that of its mirror reflection in daylight. They and ε are means over polarisations. The film is free-standing and has that mean ε, and the sunlight is AM1.5G. The sphere is far smaller than the wavelength, and a value for a range is a mean over photon energy. The dip is the lowest clear local minimum from 390 to 750 nm, and its place is only rough.", "The lowest plasmon is taken as the first energy at which ε₁ rises through zero with an ε₂ under 2, or under 5 if that zero is sharp. The strongest peak of energy loss can lie far higher. Over 8 eV ε₁ often grazes zero, so the plasmon can be many eV wide, and another zero could have counted. Its energy hasn't been tested against measurement."], "values": {"unscreened_plasma_energy_of_free_electrons_eV": 4.54, "least_unscreened_plasma_energy_over_polarisations_eV": 4.01, "polarisation_of_plasmon_and_onset": "across c", "lowest_plasmon_eV": 14.63, "interband_onset_eV": null, "reflectance_percent": {"450 nm": 36, "550 nm": 48, "633 nm": 55, "650 nm": 56}, "permittivity_at_633_nm": {"ε1": -4.4, "ε2": 7.8}, "dip_in_reflectance": {"wavelength_nm": 440, "reflectance_percent": 36}, "interband_ε2": {"0.5 eV": 112, "0.75 eV": 52, "1 eV": 34, "1.25 eV": 20, "1.5 eV": 10, "2 eV": 7.8, "3 eV": 8.8, "5 eV": 10}, "plasmonic_quality_−ε1/ε2_at_633_nm": 0.56, "colour_CIELAB": {"L*": 75, "a*": 3, "b*": 12, "C*": 13}, "sunlight_absorbed_by_an_opaque_piece_percent": 37, "daylight_through_a_10_nm_film_percent": 45, "width_of_hyperbolic_range_eV": 0.0, "absorption_of_a_small_sphere_in_water_um2_per_um3": {"400 to 700 nm": 26, "700 to 1350 nm": 6.0}, "mean_interband_ε2_from_800_to_2500_nm": 40}, "structure": {"cell": {"a": 6.336, "c": 5.446}, "sites": [["Ca", "2a", 0, 0, 0], ["Ir", "4d", 0, 0.5, 0.25], ["Zn", "8h", 0.3051, 0.3051, 0]], "relaxed_in": "r²SCAN", "starting_structure": "a calculated one from the Alexandria database"}, "ground_state": {"method": "r²SCAN", "program": "dft", "energy_above_hull_meV_per_atom": 61, "magnetic_order": "none"}, "notes_on_the_results": {"notes": ["The free electrons' plasma energy is 4.54 eV (4.8 across c and 4.0 along c). The plasmon is given for light polarised across c, where the crystal conducts best. That polarisation's ε₁ first rises through zero at 2.85 eV, but with an ε₂ of 8.5 that is too damped to count as a plasmon. The lowest zero that is sharp, or has little loss, is the plasmon at 14.63 eV.", "Up to 8 eV, the mean ε₂ of the transitions between bands has a local peak of 11 at 4.9 eV. For light polarised across c, the ε₂ of the transitions between bands is already over 1 at 0.3 eV, the lowest energy that is looked at, so no onset is given. A clear window, in which it stays under 1 just above the plasmon, is looked for only where the plasmon lies under 5 eV.", "At 633 nm, by axis, ε is −8.0 + 7.7i across c and 2.8 + 8.0i along c. Depending on the polarisation, it reflects 66% across c and 33% along c, a contrast of 32 points by the unrounded values.", "Between 0.5 and 5 eV, a small sphere of it in water absorbs with its most prominent peak at 3.43 eV, where its cross-section for each volume is 43 μm² per μm³ and ε is −1.1 + 5.7i for the polarisation that absorbs most. The sphere's plasmon needs ε₁ near −3.5 and a small ε₂.", "From 5.02 eV to 6.13 eV, ε₁ is negative for one polarisation and positive for another, and that is the widest of several such stretches. But to count as hyperbolic it has to be larger in size than ε₂ in both, and no such range is 0.05 eV wide. Within that stretch it comes nearest at 5.95 eV, where ε is −1.6 + 6.5i across c and 2.4 + 9.5i along c."]}, "run_times": {"this_property": ["r²SCAN single point with independent-particle optics (7 atoms, 576 k-points, 288-point k-mesh for the optics, 98 bands, k·p interpolation between the k-points): 54 s on 4 vCPUs (AMD EPYC)."]}}